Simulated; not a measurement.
{"compound": "Ta(iPr-guan)(C5Me5)(NtBu)", "formula": "C23H44N4Ta", "g_per_mol": 557.6, "ligands_with_charges_guessed_from_their_bond_lengths": {"iPr-guan": "CC(C)N=C(N(C)C)[N-]C(C)C, bound by 2 N", "C5Me5": "Cc1c(C)c(C)[c-](C)c1C, bound by 5 C", "NtBu": "CC(C)(C)[N-2], bound by 1 N"}, "crystal": "The start is a measured structure (at 150 K, Yonke et al., 2012, doi:10.1021/om200961r; COD 4067951). As it's used here, it's in P2_1/c and is made of molecules, with 4 C23H44N4Ta in a primitive cell.", "method": "Plane-wave PAW DFT in VASP 6.6.1, at 520 eV, without spin–orbit coupling. rev-vdW-DF2 relaxed the crystal, with its cell and in its starting symmetry unless a mode at Γ proved clearly unstable, and the free molecule. r²SCAN-D4, r²SCAN+rVV10 and, in all but the dearest crystals, PBE0-D4 are single points on those structures. The compound is taken to stay this crystal and to evaporate whole: melting, other crystal forms, the loss of a ligand and decomposition weren't calculated, so a value doesn't show that it can be sublimed. Each molecule is in a cube that keeps it over 9 Å from its images, with a dipole correction. The crystal's k-mesh is 2×1×1 for its energies, in a primitive cell of 9.4×15.0×17.8 Å, and repeats over at least 10.5 Å for its relaxation. PBE0's exact exchange is cut off at 7 Å in both phases. No larger or smaller molecule was tried in the vapour. Its vibrations weren't calculated, so it has no vapour pressure, and the crystal's stability is untested.", "known_errors": ["In a check against measurements, rev-vdW-DF2 met our marks for enthalpies and temperatures, but missed our mark for changes between like compounds. They're mostly halides, carbonyls, cyclopentadienyls and β-diketonates, with no amide or alkoxide. Some vibrations, single points and gases' shapes were redone after its first scores.", "On 69 measured crystals the enthalpy's mean error was 13% in rev-vdW-DF2, 13% in r²SCAN-D4, 19% in r²SCAN+rVV10 and 11% in PBE0-D4, with biases of +8%, +3%, +17% and +3%. Part of that is the measurements', as two of one compound differ by 13% on average, in the 39 that have several. In rev-vdW-DF2 the change between 92 like pairs was off by 14 kJ/mol (81% of its mean size), with the right sign in 40 of the 53 changes of 10 kJ/mol or more.", "On 29, the kelvins at which a measured pressure is reached were off by 8%, 12%, 8% and 12%, in that order of methods, and the pressures by a mean 1.0, 1.6, 1.0 and 1.7 powers of ten. For the 16 metal-organics, hypothetical packings included, log10 of the calculated pressure over the measured one averaged +1.2, +1.9, +0.1 and +2.4, and 9 M(acac)3's entropies of sublimation were 12 to 20% too high, which r²SCAN+rVV10's high enthalpies offset.", "Hypothetical packings were off by 24% in 25 enthalpies and 15% in 6 temperatures, in rev-vdW-DF2. The worst temperature, ZrBr4's, was off by -44%.", "A second DFT program, our DFT code, repeated 44 early crystals' static energies on the same structures. It differed by a mean 1.5% in r²SCAN+rVV10, but was always lower in rev-vdW-DF2: by 4 to 7% for compounds with carbon, and by up to 18% for halides.", "In small crystals, 680 eV (six tested) or finer grids (five) moved the static energies by 0.6% at most. Another 3 Å on the least vacuum and the mesh's least repeat (eleven) moved them by up to 0.3%, or 2% in SbI3. A larger cell for the vibrations moved six crystals' entropies by up to 1.6%, and their lowest optical modes by up to 7%, but in 39 whose first cell had forces of over 0.04 eV/Å it moved the entropy by up to 6%, and in 17 of those a low mode by 10 to 58%. ", "For a random 30 early molecules of over 35 atoms, a longer search of the gas's shapes, from another seed, gained at most 0.6 kJ/mol (0.3% of the static energy). "], "spin": {"net_unpaired_electrons": "1", "about": "The lowest that was found in r²SCAN, for the molecule in its starting shape. It's held in both phases, with the crystal's molecules parallel.", "others_in_kJ_per_mol_above_it": {"3": 376}}, "sublimation": [{"change": "Ta(iPr-guan)(C5Me5)(NtBu), crystal → Ta(iPr-guan)(C5Me5)(NtBu), gas", "static_energy_kJ_per_mol": {"rev-vdW-DF2": 136.7, "r²SCAN-D4": 117.1, "r²SCAN+rVV10": 141.6, "PBE0-D4": 108.7, "range": "32.9 kJ/mol, 26% of their mean size"}, "enthalpy_at_298_K_kJ_per_mol_guessed_as_2RT_less": {"rev-vdW-DF2": 131.7, "r²SCAN-D4": 112.1, "r²SCAN+rVV10": 136.7, "PBE0-D4": 103.7, "range": "33.0 kJ/mol, 27% of their mean size"}}], "parts_of_the_first_static_energy_kJ_per_mol": {"parting_the_rigid_molecules_in_rev-vdW-DF2": 146.8, "their_relaxing_in_the_gas_in_rev-vdW-DF2": -10.1, "the_D4_term_of_r²SCAN-D4": 84.9, "the_D4_term_of_PBE0-D4": 132.2}, "in_rev-vdW-DF2": {"mean_bonds_Å": {"measured": {"Ta–N": 2.055, "Ta–C": 2.472}, "relaxed_crystal": {"Ta–N": 2.061, "Ta–C": 2.468}, "gas": {"Ta–N": 2.066, "Ta–C": 2.458}}, "crystal": {"density_g_per_cm3": 1.491, "short_contacts_between_molecules_Å": {"C···H": 2.59, "H···H": 2.14, "C···C": 3.36}, "space_group": "P2_1/c", "hall_symbol": "-P 2ybc", "cell_Å_and_degrees": [9.406, 14.978, 18.914, 90.0, 111.209, 90.0], "fractional_sites": "Ta 0.7232 0.7308 0.3356; N 0.7147 0.8256 0.3936; N 0.3545 0.5714 0.2835; N 0.6066 0.6186 0.3635; N 0.4883 0.7000 0.2612; C 0.1968 0.6011 0.2594; C 0.3788 0.4779 0.3041; C 0.4690 0.6231 0.4542; C 0.7528 0.6071 0.4993; C 0.4551 0.7391 0.1301; C 0.2915 0.8087 0.1945; C 0.7064 0.9879 0.4042; C 0.5830 0.8871 0.4714; C 0.8688 0.8948 0.5142; C 0.9103 0.5162 0.3659; C 0.0912 0.6863 0.4649; C 0.7612 0.5735 0.1987; C 0.0467 0.8480 0.3514; C 0.8598 0.7785 0.1844; C 0.6027 0.5845 0.4357; C 0.3769 0.7240 0.1872; C 0.7187 0.8974 0.4446; C 0.4769 0.6291 0.3019; C 0.9144 0.6096 0.3389; C 0.9896 0.6852 0.3829; C 0.8458 0.6360 0.2618; C 0.9690 0.7590 0.3316; C 0.8782 0.7291 0.2562; H 0.1443 0.5742 0.2987; H 0.1278 0.5783 0.2015; H 0.1907 0.6740 0.2618; H 0.4990 0.4608 0.3172; H 0.3098 0.4359 0.2557; H 0.3474 0.4613 0.3537; H 0.4692 0.6966 0.4497; H 0.3577 0.5984 0.4157; H 0.4800 0.6055 0.5125; H 0.7545 0.5787 0.5534; H 0.7677 0.6801 0.5054; H 0.8500 0.5797 0.4873; H 0.5413 0.7923 0.1506; H 0.3714 0.7593 0.0747; H 0.5119 0.6780 0.1220; H 0.2298 0.7992 0.2335; H 0.2090 0.8295 0.1389; H 0.3741 0.8631 0.2179; H 0.8038 0.9967 0.3855; H 0.7061 0.0439 0.4422; H 0.6005 0.9909 0.3538; H 0.4747 0.8876 0.4222; H 0.5912 0.8231 0.5014; H 0.5807 0.9417 0.5101; H 0.8809 0.8302 0.5437; H 0.8717 0.9485 0.5548; H 0.9673 0.9037 0.4965; H 0.7928 0.4951 0.3570; H 0.9798 0.5086 0.4263; H 0.9556 0.4689 0.3343; H 0.2120 0.6886 0.4704; H 0.0764 0.6263 0.4951; H 0.0697 0.7448 0.4950; H 0.7277 0.6060 0.1430; H 0.6569 0.5464 0.2048; H 0.8330 0.5154 0.1977; H 0.0713 0.8651 0.4112; H 0.9765 0.9022 0.3166; H 0.1567 0.8480 0.3424; H 0.9565 0.7642 0.1659; H 0.8574 0.8512 0.1920; H 0.7551 0.7598 0.1373; H 0.5923 0.5107 0.4336; H 0.2946 0.6687 0.1657"}, "gas": {"Ta(iPr-guan)(C5Me5)(NtBu)": {"search": "The learned potential OrbMol-v2 relaxed 40 shaken starts, with any groups turned, and no other isomer tried. DFT relaxed the shape that it has in the crystal's start, and the potential's lowest. The second ended lower, by 0.9 kJ/mol.", "ligand_atoms_at_bonding_distance": "Ta has 5 C and 3 N", "dipole_D_in_r²SCAN": 3.72, "structure_Å": "Ta -0.191 0.181 -0.312; N -0.888 -1.229 -1.203; N 1.653 -1.638 2.748; N -0.218 -0.461 1.778; N 1.691 -0.473 0.633; C 0.979 -2.767 3.359; C 3.012 -1.388 3.182; C -2.489 -0.028 2.551; C -0.544 0.285 4.131; C 3.286 -0.611 -1.213; C 2.407 -2.721 -0.183; C -2.963 -1.961 -2.260; C -0.724 -2.643 -3.183; C -1.518 -3.555 -0.970; C -0.345 3.224 1.677; C -2.884 2.465 -0.187; C 2.251 2.835 0.002; C -1.751 1.573 -3.010; C 1.391 1.876 -2.979; C -1.098 -0.516 2.945; C 2.804 -1.262 0.080; C -1.510 -2.321 -1.897; C 1.056 -0.869 1.761; C -0.308 2.651 0.293; C -1.434 2.245 -0.503; C 0.873 2.494 -0.478; C -0.925 1.859 -1.793; C 0.509 1.982 -1.770; H 1.683 -3.617 3.415; H 0.130 -3.080 2.739; H 0.622 -2.556 4.386; H 3.354 -0.422 2.790; H 3.715 -2.179 2.859; H 3.041 -1.339 4.286; H -2.465 1.039 2.290; H -2.859 -0.582 1.675; H -3.192 -0.166 3.387; H 0.457 -0.065 4.423; H -1.210 0.187 5.003; H -0.470 1.352 3.871; H 2.471 -0.601 -1.955; H 4.135 -1.174 -1.631; H 3.607 0.425 -1.035; H 1.558 -2.745 -0.884; H 2.104 -3.236 0.741; H 3.249 -3.277 -0.625; H -3.519 -1.684 -1.350; H -3.474 -2.813 -2.740; H -2.986 -1.107 -2.952; H -0.708 -1.763 -3.845; H 0.317 -2.906 -2.940; H -1.180 -3.485 -3.729; H -0.490 -3.836 -0.695; H -1.999 -4.418 -1.461; H -2.070 -3.322 -0.046; H 0.491 2.858 2.293; H -1.281 2.981 2.200; H -0.267 4.326 1.645; H -3.244 3.402 -0.652; H -3.061 2.550 0.894; H -3.517 1.648 -0.563; H 3.003 2.667 -0.781; H 2.541 2.230 0.878; H 2.310 3.897 0.296; H -2.746 1.192 -2.741; H -1.273 0.825 -3.660; H -1.896 2.492 -3.608; H 1.322 2.794 -3.592; H 1.100 1.032 -3.622; H 2.447 1.737 -2.711; H -1.216 -1.566 3.274; H 3.655 -1.255 0.786"}}}, "run_times": ["r²SCAN single point on a molecule, to choose its spin, in VASP, 2 runs (72 atoms): 99 to 153 s each on 32 vCPUs (AMD EPYC, Intel Xeon).", "rev-vdW-DF2 relaxation of a crystal and its cell in VASP (288 atoms): 6,385 s on 32 vCPUs (AMD EPYC).", "single points on a crystal, up to r²SCAN+rVV10, in VASP (288 atoms): 2,143 s on 32 vCPUs (Intel Xeon).", "single points on a crystal, up to PBE0, in VASP (288 atoms): 5,984 s on 32 vCPUs (AMD EPYC).", "rev-vdW-DF2 single point on a molecule in its crystal's shape, in VASP (72 atoms): 3,874 s on 32 vCPUs (AMD EPYC).", "a search of a molecule's shapes, with the learned potential OrbMol-v2 (72 atoms): 464 s on 8 vCPUs (AMD EPYC).", "rev-vdW-DF2 relaxation of a molecule in VASP, 2 runs (72 atoms): 1,295 to 2,246 s each on 32 vCPUs (AMD EPYC, Intel Xeon).", "single points on a molecule, up to r²SCAN+rVV10, in VASP (72 atoms): 6,005 s on 32 vCPUs (AMD EPYC).", "single points on a molecule, up to PBE0, in VASP (72 atoms): 4,314 s on 32 vCPUs (Intel Xeon)."]}